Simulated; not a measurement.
{"formula": "SrSeO3", "space_group": "P2_1/m", "property": "point defect", "of": {"defect": "O vacancy", "site": ["O", "2e", 0.8275, 0.25, 0.8899]}, "method": {"name": "r²SCAN supercell at one k-point, searched from several starting structures in PBEsol, corrected for its size, and set against HSE06's band edges", "program": "VASP 6.6.1, with our DFT code for the band edges and the permittivity, and pydefect 0.10.1 for the correction", "known_error": "Seven anion vacancies' levels were 0.6 eV from measured ones on average; formation energies were 0.5 eV off for Schottky and Frenkel pairs, nearly all in halides, and a like calculation of neutral oxygen vacancies was 0.8 eV off."}, "notes": ["The remaining notes are on the crystal's structure and ground state.", "The gap in r²SCAN is typically 20 to 30% too narrow, by our tests."], "caution": "Some of these results are doubtful; see the notes after them.", "values": {"host_band_gap_eV": 5.15, "stable_charges": [2, 1, 0], "further_charges_may_be_stable": true, "transition_levels": [{"charges": "+2/+1", "above_valence_band_eV": 1.45, "below_conduction_band_eV": 3.7}, {"charges": "+1/0", "above_valence_band_eV": 1.96, "below_conduction_band_eV": 3.19}], "formation_energy_with_fermi_level_at_valence_band_top_eV": {"+2": -2.35, "+1": -0.91, "0": 1.05}, "formation_energy_with_fermi_level_in_mid_gap_eV": 1.05, "growth_for_these_energies": {"favours_the_defect": "most", "chemical_potentials_from_elements_at_0_K_eV": {"O": -1.84}, "in_equilibrium_with": ["solid SrSe from the Materials Project"]}, "opposite_growth": {"chemical_potentials_from_elements_at_0_K_eV": {"O": -1.1}, "in_equilibrium_with": ["O₂ gas at 1000 K and 1 bar"], "adds_to_formation_energy_eV": 0.74}, "unpaired_electrons": {"+2": 0, "+1": 1, "0": 0}, "capture_of_a_carrier": {"charge_before": 1, "captures": "electron", "zero_phonon_line_eV": 3.19, "relaxation_energy_eV": 1.0, "mean_phonon_energy_meV": 64, "huang_rhys_factor": 15.6, "classical_barrier_to_nonradiative_capture_eV": 1.21, "emission_peak_if_radiative_eV": 2.19, "emission_width_at_300_K_eV": 0.65}}, "structure": {"cell": {"a": 4.469, "b": 5.476, "c": 6.55, "beta": 107.23}, "sites": [["Sr", "2e", 0.1563, 0.25, 0.2997], ["Se", "2e", 0.4326, 0.25, 0.8422], ["O", "2e", 0.8275, 0.25, 0.8899], ["O", "4f", 0.3222, 0.0103, 0.6708]], "relaxed_in": "r²SCAN", "starting_structure": "a measured one from the Crystallography Open Database"}, "ground_state": {"method": "r²SCAN", "program": "our DFT code", "energy_above_hull_meV_per_atom": 0, "magnetic_order": "none"}, "notes_on_the_results": {"notes": ["Charges from +2 to −2 were calculated, in a supercell of 60 atoms whose images lie 10.5 Å apart. There, at one mean-value k-point, away from Γ, VASP relaxed ten defect structures with PBEsol, and then, with r²SCAN, the best at each charge that the defect held. A relaxation stops, often at its first step in the second functional, once it is predicted to gain under 4 meV more in the first or 8 meV in the second, and that gain is counted. One that runs out of steps may have up to 50 meV left. The size correction (after Kumagai and Oba) uses a static permittivity of 7.7 to 18.5 by axis. Of two sites it is on the one that is lowest at a charge of +2, by 0.05 eV in PBEsol. Its other charges were started only there, and on another site its levels may differ.", "Aligned by the mean electrostatic potential, HSE06's valence-band top lies 0.60 eV below r²SCAN's, and its conduction-band bottom 0.34 eV above r²SCAN's, whose gap is 4.21 eV with the supercell's settings. Unless it is said below, a deep level stays put while those edges move, so its depth changes by that edge's shift.", "At a charge of +2, its nearest Se (at first 1.70 Å away) moves about 0.6 Å outwards. At a charge of +1, with one unpaired electron and 93% of the atoms' spin on one Se and two O, its nearest Se (at first 1.70 Å away) moves about 0.15 Å inwards. At a charge of 0, its nearest Se (at first 1.70 Å away) moves about 0.3 Å inwards. At a charge of −2, its nearest Se (at first 1.70 Å away) moves about 0.4 Å inwards.", "At a charge of +1 the defect can capture an electron from the conduction-band bottom, which frees 3.19 eV. The atoms then move, by 3.1 amu^½ Å in mass-weighted distance, and give 1.00 eV to phonons, so the emission peaks at 2.19 eV. Of that relaxation, 0.44 eV is the correction for the cell's size, mostly for the ions' polarisation beyond it. The motion and its forces are only those within the cell. By the forces that set off that motion, the phonons' mean energy is 64 meV, and so the Huang–Rhys factor is 16. That makes the band 0.59 eV wide at half its height in the cold, and 0.65 eV at 300 K. The two states' parabolas cross 1.2 eV up, which is the classical barrier to capture without light. Any error in HSE06's gap passes into these energies. Stiff modes rule the phonons' mean energy, so the Huang–Rhys factor is a lower bound. The electron is taken from its band's edge, though by this method it first traps itself in this crystal, by 0.86 eV, which would lower the zero-phonon line by as much. In our tests in GaN, this method's emission peaks were 0.15 to 0.9 eV too low.", "At a charge of −2, but for the move of the conduction-band bottom to HSE06's, electrons are bound hardly more deeply than in the perfect crystal, if at all, and may lie on the host. So that charge isn't counted. Whether a charge more negative than 0 is stable isn't known, since that turns on an energy that this method can't give.", "These numbers aren't settled, and are only for information. With the Fermi level at the valence-band top, the formation energy came out at 5.41 eV at a charge of −1 and 9.28 eV at −2. Counted from the valence-band top, the runs put the level (0/−2) at 4.11 eV.", "O₂ is taken as no richer than at 1000 K and 1 bar, and all else is at 0 K. With the Fermi level less than 1.18 eV above the valence-band top its energy is below zero, so it would form until it had pushed the Fermi level back.", "HSE06 often makes so wide a gap too narrow, by a few tenths of an eV or, in the widest, by over 2 eV, so levels may lie further from one edge or both than is given, and one just inside the true gap may be missed. The edges' error also passes into the formation energies of charged states, and of those with a shallow or localised carrier."]}, "run_times": {"this_property": ["Our DFT code, r²SCAN single point (10 atoms, 60 k-points): 7 s on 4 vCPUs (AMD EPYC).", "Our DFT code, HSE06 single point with band energies (10 atoms, 36 k-points, bands at 2 k-points): 23 s on 16 vCPUs (AMD EPYC).", "Our DFT code, r²SCAN single point with band energies (10 atoms, 144 k-points, bands at 4 k-points): 6 s on 4 vCPUs (AMD EPYC).", "Our DFT code, r²SCAN DFPT Γ-point phonons, permittivity and Born charges with their ground state (10 atoms, 60 k-points, further k-points of its own for the field's response): 18 s on 16 vCPUs (AMD EPYC).", "pydefect, finite-size charge corrections, 14 runs: 2 to 3 s each on 4 vCPUs, summing to 33 s.", "Its runs, timed or not, include those on the perfect crystal, and any on an element, but not those behind its hull of competing phases."]}}